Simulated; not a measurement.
{"formula": "SrAs", "space_group": "P-62m", "property": "point defect", "of": {"defect": "Se on As's site", "site": ["As", "4h", "1/3", "2/3", 0.2076]}, "method": {"name": "r²SCAN+rVV10 supercell at one k-point, searched from several starting structures in PBEsol, corrected for its size, and set against HSE06's band edges", "program": "VASP 6.6.1, with our DFT code for the band edges and the permittivity, and pydefect 0.10.1 for the correction", "known_error": "Twenty donors' levels were 0.15 eV from measured ones on average, but the seven deeper than 0.1 eV were 0.4 off and the worst 1.4, and localised holes were up to 0.8 eV too deep; formation energies were 0.5 eV off for Schottky and Frenkel pairs, nearly all in halides, and a like calculation of neutral oxygen vacancies was 0.8 eV off."}, "notes": ["Charges from +1 to −1 were calculated, in a supercell of 48 atoms whose images lie 10.3 Å apart. There, at one mean-value k-point, away from Γ, VASP relaxed eleven defect structures with PBEsol, and then, with r²SCAN+rVV10, the best at each charge that the defect held. A relaxation stops, often at its first step in the second functional, once it is predicted to gain under 4 meV more in the first or 8 meV in the second, and that gain is counted. One that runs out of steps may have up to 50 meV left. The size correction (after Kumagai and Oba) uses a static permittivity of 9.4 to 15.6 by axis. Of two sites it is on the one that is lowest at a charge of +1, by 0.07 eV in PBEsol. Its other charges were started only there, and on another site its levels may differ.", "Only the nearest neighbours are listed, so longer bonds may be left out."], "caution": "Some of these results are doubtful; see the notes after them.", "values": {"host_band_gap_eV": 0.65, "stable_charges": [0, -1], "further_charges_may_be_stable": true, "transition_levels": [{"charges": "0/-1", "above_valence_band_eV": 0.23, "below_conduction_band_eV": 0.43, "kind": "hole localised at the defect"}], "formation_energy_with_fermi_level_at_valence_band_top_eV": {"+1": 1.14, "0": 0.91, "-1": 1.14}, "formation_energy_with_fermi_level_in_mid_gap_eV": 0.81, "growth_for_these_energies": {"favours_the_defect": "most", "chemical_potentials_from_elements_at_0_K_eV": {"Se": -2.54, "As": -0.36}, "in_equilibrium_with": ["solid SrSe from the Materials Project"]}, "unpaired_electrons": {"0": 1, "-1": 0}, "capture_of_a_carrier": {"charge_before": 0, "captures": "electron", "zero_phonon_line_eV": 0.43, "relaxation_energy_eV": 0.38, "mean_phonon_energy_meV": 20, "huang_rhys_factor": 19.1, "classical_barrier_to_nonradiative_capture_eV": 0.0, "emission_peak_if_radiative_eV": null, "emission_width_at_300_K_eV": null}}, "structure": {"cell": {"a": 8.268, "c": 6.188}, "sites": [["Sr", "3f", 0.3116, 0, 0], ["Sr", "3g", 0.646, 0, 0.5], ["As", "2e", 0, 0, 0.298], ["As", "4h", "1/3", "2/3", 0.2076]], "relaxed_in": "r²SCAN+rVV10", "starting_structure": "a calculated one from the Materials Project"}, "ground_state": {"method": "r²SCAN+rVV10", "program": "our DFT code", "energy_above_hull_meV_per_atom": 0, "magnetic_order": "none"}, "notes_on_the_results": {"notes": ["Aligned by the mean electrostatic potential, HSE06's valence-band top lies 0.21 eV below r²SCAN+rVV10's, and its conduction-band bottom 0.15 eV above r²SCAN+rVV10's, whose gap is 0.30 eV with the supercell's settings. Unless it is said below, a deep level stays put while those edges move, so its depth changes by that edge's shift.", "At the level (0/−1) the hole is localised on and around one As (one with 6 Sr neighbours). Its energy is taken from the orbital that it empties, in the distorted cell with that orbital filled, since r²SCAN would spread it out, and moves with the valence-band top from r²SCAN to HSE06. It isn't known whether the defect can turn positive, since no starting structure put a second hole into the first one's distortion.", "At a charge of −1, it has 6 Sr at 3.08 to 3.12 Å and 2 As at 3.27 Å, where As had 1 As at 2.57 Å and 6 Sr at 3.13 to 3.23 Å, and lies 0.3 Å off the site. At a charge of 0 the defect has the localised hole. 42% of its orbital is on one As, with 28% in all on two more As and 11% on one Se, up to 5.8 Å away. The first As's 6 bonds to Sr, of 3.05 to 3.11 Å, lengthen by between 0.04 and 0.07 Å.", "At a charge of 0 the defect can capture an electron from the conduction-band bottom, which frees 0.43 eV. The atoms then move, by 2.6 amu^½ Å in mass-weighted distance, and give 0.38 eV to phonons, so the emission peaks at 0.05 eV. Of that relaxation, 0.12 eV is the correction for the cell's size, mostly for the ions' polarisation beyond it. The motion and its forces are only those within the cell. By the forces that set off that motion, the phonons' mean energy is 20 meV, and so the Huang–Rhys factor is 19. That makes the band 0.20 eV wide at half its height in the cold, and 0.34 eV at 300 K. The two states' parabolas cross 0.00 eV up, which is the classical barrier to capture without light. Any error in HSE06's gap passes into these energies. Stiff modes rule the phonons' mean energy, so the Huang–Rhys factor is a lower bound. By these energies so much of what the capture frees goes to phonons that it would hardly give light, so its peak and width are only for information. In our tests in GaN, this method's emission peaks were 0.15 to 0.9 eV too low.", "Whether the perfect crystal traps a hole as deeply isn't known.", "The remaining notes are on the crystal's structure and ground state.", "In r²SCAN+rVV10, a gap as narrow as this crystal's is often half the real one, or less."]}, "run_times": {"this_property": ["Our DFT code, r²SCAN single point, 2 runs (12 atoms): 14 s (36 k-points) and 22 s (150 k-points) on 4 vCPUs (AMD EPYC).", "Our DFT code, r²SCAN single point with band energies (12 atoms, 80 k-points, bands at 64 k-points): 15 s on 16 vCPUs (AMD EPYC).", "Our DFT code, r²SCAN single point with band energies, 3 runs (12 atoms, 80 k-points): from 16 s (bands at 6 k-points) to 21 s (bands at 12 k-points) on 4 vCPUs (AMD EPYC), summing to 54 s.", "Our DFT code, HSE06 single point with band energies (12 atoms, 80 k-points, bands at 1 k-point): 72 s on 16 vCPUs (AMD EPYC).", "Our DFT code, r²SCAN DFPT Γ-point phonons, permittivity and Born charges with their ground state (12 atoms, 80 k-points, 252-point k-mesh for the density and further k-points of its own for the field's response): 2.8 min on 16 vCPUs (AMD EPYC).", "pydefect, finite-size charge corrections, 23 runs: 2 to 4 s each on 4 vCPUs, summing to 59 s.", "Its runs, timed or not, include those on the perfect crystal, and any on an element, but not those behind its hull of competing phases."]}}